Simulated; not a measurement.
{"formula": "SiC", "crystal": "3C-SiC", "space_group": "F-43m", "property": "how much a point defect lowers the lattice thermal conductivity", "of": {"defect": "W on C's site", "site": "4c (0.25, 0.25, 0.25)", "charge": 2, "unpaired_electrons": 0, "guest's_distance_from_that_site_in_r²SCAN_Å": 0.93, "masses_amu": {"W": 183.8, "C": 12.0}, "1e20_per_cm3_as_percent_of_the_atoms": 0.1}, "series": ["Defects on C's site in 3C-SiC, at a charge of +2, as scatterers of heat", "W on C's site in 3C-SiC, at each charge, as a scatterer of heat", "W on C's site in different crystals, at a charge of +2, as a scatterer of heat"], "method": {"programs": "VASP 6.6.1 for the forces, phono3py 4.13 for three-phonon scattering and the Boltzmann equation, FourPhonon 1.3 for four-phonon scattering, and our own scripts for the sum over the three lowest branches, isotope scattering (by Tamura's formula), relaxations, force constants and T-matrix", "steps": ["The defect's spin and starting structure were taken from a separate search of ours in VASP, among several structures. By that search's energies in r²SCAN, set against HSE06's band edges, this is its stable charge for Fermi levels from 0.02 to 1.23 eV above the valence-band top, in a gap of 2.23 eV.", "It was relaxed in r²SCAN in supercells of 64 and 216 sites, and from r²SCAN's structure in HSE06 and in PBEsol in 64, each at that method's own lattice constants, in a uniform background charge. Since one k-point can distort a defect in the small supercell, r²SCAN relaxed it there with 4 symmetric ones, and the force that one alone then leaves was taken out of the other two methods' relaxations. Its distances and stretching constants are given for the large supercell in r²SCAN, and for the small one in the other two.", "In each of those, force constants were calculated for the guest and its first neighbours, and for any far-moved or spin-bearing atoms and their neighbours, by moves of ±0.02 Å, with symmetry used for equivalent atoms. In r²SCAN's small supercell that was done for the nearest 20 atoms, out to about the second neighbours, and every method takes the outer ones' part from there. HSE06 and PBEsol take the change from the small supercell to the large one from r²SCAN. Further out, to about 8 Å, the change in the force constants comes from the defect's strain and the pure crystal's third-order constants.", "Each phonon's rate of scattering is the T-matrix's, which holds to all orders for one defect in an endless crystal (after Mingo and others, 2010). It's averaged over the defect's orientations, multiplied by the concentration, and added to the phonon's other rates. A rate that is given for a frequency is a weighted mean over the phonons within about 12% of it, each scaled to it as the fourth power (or within about 20% and as the square, for the pure crystal's). So near a sharp resonance it can be far from the rate at that very frequency. Mass and bonds interfere, so their separate parts don't add up to the whole. A resonance here is a frequency at which one scattering channel's phase shift rises through an odd multiple of π/2, where that channel scatters as strongly as it can. It may be sharp or very broad, and is counted only if the shift goes on by at least 0.1π before it falls back. The shifts are found with the crystal's spectrum smoothed over about 0.2% of its highest frequency, so a resonance that needs a sharper feature of that spectrum, such as a flat band's edge, isn't counted. In 200 tests on coarser grids of frequencies and wavevectors, 96% gave the same result within 3%. In the others the lowest resonance moved by up to 60%, or was found on only one grid.", "The pure crystal was relaxed in each method, at 0 K and with no thermal expansion. HSE06's was relaxed in r²SCAN with the hybrid's change in the forces and stress added, as found in a supercell of 64 atoms.", "Its harmonic force constants come from moving each atom by ±0.02 Å, in r²SCAN in a supercell of 216 atoms. HSE06's and PBEsol's are those, plus the method's own difference from r²SCAN in 64 atoms. Each supercell has one k-point, away from Γ, and a cutoff of 420 eV. The dipoles' long-range part has VASP's Born charges in PBEsol, and the electronic permittivity in r²SCAN from our DFT code. It's multiplied by 1.02 in HSE06 and 0.92 in PBEsol, as fitted to their distant force constants.", "Its third- and fourth-order constants were fitted to the forces in small, randomly shaken supercells, in r²SCAN and in PBEsol. HSE06 has no fit of its own. It takes r²SCAN's, with the third order multiplied by 1.02, the ratio of the two methods' cubic forces in one shaken supercell.", "The conductivity is the lattice's alone, with three-phonon, four-phonon and natural isotope scattering, and is a mean over directions unless one is named. Relaxation times were summed over a mesh of 29,791 wavevectors, except in the three lowest branches, which our own script summed over 6,000 distinct ones that crowd towards Γ. There the three- and four-phonon rates are interpolated, with the three-phonon ones near Γ calculated on meshes two and four times as fine. For longer waves than were calculated, both are taken to fall as the square of the frequency. What the full solution of the Boltzmann equation adds to the relaxation times' result was taken from a mesh of 9,261 wavevectors, and the tunnelling between branches was added."], "known_error": "This method missed our pass mark against measurements at 300 K. For 11 impurities that give few free carriers, r²SCAN's added thermal resistivity is typically off by a factor of 1.6, either way, where the mark was 1.5. The worst three are off by 2.5 to 3, and the conductivity itself typically by 22%. Of 21 pairs of their samples that differ clearly, 15 are in the right order. A twelfth impurity gave no result. It's much worse for dopants that give free carriers. For five in Si, 3C-SiC and GaN, the measured added resistivity is typically four times r²SCAN's, and can be far more, probably because the carriers' own scattering is left out. So these values aren't those of a crystal with that many free carriers. The change in the force constants is cut off beyond the nearest atoms, in every method alike. Against r²SCAN's own forces for a frozen sound wave, on ten dopants, that put the bonds' part of the scattering off by about 10% in the middle of the acoustic band, and by a typical factor of 1.5 (2.7 at worst) at the lowest frequencies tested, either way. Against published calculations of 12 defects, r²SCAN's added resistivity is within 40% for nine. For three shallow dopants it's about two to four times smaller than theirs, which we haven't explained."}, "results": {"r²SCAN": {"mean_conductivity_at_300_K_without_free_carriers_W_per_m_K": {"pure": 477, "1e17 per cm³": 470, "1e18 per cm³": 432, "1e19 per cm³": 303, "1e20 per cm³": 112, "1e21 per cm³": 25.2}, "defects_per_cm3_that_lower_it_by": {"a tenth": 1.1e+18, "half": 2.1e+19}, "with_1e20_defects_per_cm3": {"fall_at_300_K_percent": 77, "added_thermal_resistivity_at_300_K_m_K_per_kW": 6.8, "conductivity_at_300_K_with_part_of_the_scattering_W_per_m_K": {"the change of mass alone": 148, "the change of the bonds alone": 218}, "other_conductivities_W_per_m_K": {"at 200 K": {"pure": 921, "with_defects": 134}, "at 400 K": {"pure": 317, "with_defects": 98.0}, "at 600 K": {"pure": 190, "with_defects": 78.8}, "with boundaries that limit free paths to 20 nm, at 300 K": {"pure": 37.9, "with_defects": 25.7}, "with boundaries that limit free paths to 100 nm, at 300 K": {"pure": 115, "with_defects": 48.0}, "with boundaries that limit free paths to 1000 nm, at 300 K": {"pure": 282, "with_defects": 67.3}}, "below_which_half_of_the_heat_is_carried_by_relaxation_times_at_300_K": {"frequency_THz": {"pure": 5.7}, "free_path_nm": {"pure": 470}}, "mean_scattering_rates_of_phonons_at_300_K_per_ns": {"2 THz": {"by_the_defects": 5.1, "by_their_mass_alone": 4.0, "by_their_bonds_alone": 0.28, "in_the_pure_crystal": 1.9}, "3 THz": {"by_the_defects": 120, "by_their_mass_alone": 50, "by_their_bonds_alone": 1.6, "in_the_pure_crystal": 9.2}, "4 THz": {"by_the_defects": 740, "by_their_mass_alone": 720, "by_their_bonds_alone": 6.5, "in_the_pure_crystal": 8.1}, "6 THz": {"by_the_defects": 100, "by_their_mass_alone": 140, "by_their_bonds_alone": 110, "in_the_pure_crystal": 25}, "8 THz": {"by_the_defects": 200, "by_their_mass_alone": 66, "by_their_bonds_alone": 190, "in_the_pure_crystal": 28}, "12 THz": {"by_the_defects": 150, "by_their_mass_alone": 78, "by_their_bonds_alone": 130, "in_the_pure_crystal": 100}}}, "lowest_resonance": {"frequency_THz": 3.6}, "the_guest's_neighbours": [{"to": "3 Si", "distance_Å": 2.27, "stretching_constant_eV_per_Å2": 19.3}, {"to": "3 C", "distance_Å": 2.36, "stretching_constant_eV_per_Å2": 5.1}, {"to": "1 Si", "distance_Å": 2.68, "stretching_constant_eV_per_Å2": 4.4}], "C's_neighbours_in_the_pure_crystal": [{"to": "4 Si", "distance_Å": 1.89, "stretching_constant_eV_per_Å2": 10.0}], "principal_stiffnesses_against_moving_that_atom_alone_eV_per_Å2": {"W": [17.7, 37.0, 37.0], "C in the pure crystal": [25.4, 25.4, 25.4]}}, "HSE06": {"mean_conductivity_at_300_K_without_free_carriers_W_per_m_K": {"pure": 517, "1e17 per cm³": 509, "1e18 per cm³": 465, "1e19 per cm³": 321, "1e20 per cm³": 115, "1e21 per cm³": 25.9}, "defects_per_cm3_that_lower_it_by": {"a tenth": 1e+18, "half": 1.9e+19}, "with_1e20_defects_per_cm3": {"fall_at_300_K_percent": 78, "added_thermal_resistivity_at_300_K_m_K_per_kW": 6.8, "conductivity_at_300_K_with_part_of_the_scattering_W_per_m_K": {"the change of mass alone": 153, "the change of the bonds alone": 222}, "other_conductivities_W_per_m_K": {"at 200 K": {"pure": 986, "with_defects": 137}, "at 400 K": {"pure": 344, "with_defects": 101}, "at 600 K": {"pure": 207, "with_defects": 81.9}, "with boundaries that limit free paths to 20 nm, at 300 K": {"pure": 39.1, "with_defects": 26.3}, "with boundaries that limit free paths to 100 nm, at 300 K": {"pure": 121, "with_defects": 49.4}, "with boundaries that limit free paths to 1000 nm, at 300 K": {"pure": 305, "with_defects": 69.3}}, "below_which_half_of_the_heat_is_carried_by_relaxation_times_at_300_K": {"frequency_THz": {"pure": 5.8}, "free_path_nm": {"pure": 510}}, "mean_scattering_rates_of_phonons_at_300_K_per_ns": {"2 THz": {"by_the_defects": 5.2, "by_their_mass_alone": 4.0, "by_their_bonds_alone": 0.29, "in_the_pure_crystal": 1.9}, "3 THz": {"by_the_defects": 130, "by_their_mass_alone": 50, "by_their_bonds_alone": 1.7, "in_the_pure_crystal": 8.5}, "4 THz": {"by_the_defects": 710, "by_their_mass_alone": 700, "by_their_bonds_alone": 7.1, "in_the_pure_crystal": 7.4}, "6 THz": {"by_the_defects": 110, "by_their_mass_alone": 140, "by_their_bonds_alone": 140, "in_the_pure_crystal": 22}, "8 THz": {"by_the_defects": 200, "by_their_mass_alone": 67, "by_their_bonds_alone": 190, "in_the_pure_crystal": 28}, "12 THz": {"by_the_defects": 150, "by_their_mass_alone": 78, "by_their_bonds_alone": 130, "in_the_pure_crystal": 91}}}, "lowest_resonance": {"frequency_THz": 3.6}, "the_guest's_neighbours": [{"to": "3 Si", "distance_Å": 2.26, "stretching_constant_eV_per_Å2": 20.1}, {"to": "3 C", "distance_Å": 2.34, "stretching_constant_eV_per_Å2": 5.6}, {"to": "1 Si", "distance_Å": 2.68, "stretching_constant_eV_per_Å2": 4.6}], "C's_neighbours_in_the_pure_crystal": [{"to": "4 Si", "distance_Å": 1.88, "stretching_constant_eV_per_Å2": 10.5}], "principal_stiffnesses_against_moving_that_atom_alone_eV_per_Å2": {"W": [18.3, 37.5, 37.5], "C in the pure crystal": [26.1, 26.1, 26.1]}}, "PBEsol": {"mean_conductivity_at_300_K_without_free_carriers_W_per_m_K": {"pure": 463, "1e17 per cm³": 456, "1e18 per cm³": 418, "1e19 per cm³": 291, "1e20 per cm³": 106, "1e21 per cm³": 24.1}, "defects_per_cm3_that_lower_it_by": {"a tenth": 1e+18, "half": 2e+19}, "with_1e20_defects_per_cm3": {"fall_at_300_K_percent": 77, "added_thermal_resistivity_at_300_K_m_K_per_kW": 7.3, "conductivity_at_300_K_with_part_of_the_scattering_W_per_m_K": {"the change of mass alone": 141, "the change of the bonds alone": 198}, "other_conductivities_W_per_m_K": {"at 200 K": {"pure": 892, "with_defects": 127}, "at 400 K": {"pure": 306, "with_defects": 92.2}, "at 600 K": {"pure": 182, "with_defects": 73.9}, "with boundaries that limit free paths to 20 nm, at 300 K": {"pure": 37.5, "with_defects": 25.2}, "with boundaries that limit free paths to 100 nm, at 300 K": {"pure": 113, "with_defects": 46.9}, "with boundaries that limit free paths to 1000 nm, at 300 K": {"pure": 279, "with_defects": 65.4}}, "below_which_half_of_the_heat_is_carried_by_relaxation_times_at_300_K": {"frequency_THz": {"pure": 5.5}, "free_path_nm": {"pure": 510}}, "mean_scattering_rates_of_phonons_at_300_K_per_ns": {"2 THz": {"by_the_defects": 6.7, "by_their_mass_alone": 4.8, "by_their_bonds_alone": 0.34, "in_the_pure_crystal": 2.6}, "3 THz": {"by_the_defects": 240, "by_their_mass_alone": 72, "by_their_bonds_alone": 2.1, "in_the_pure_crystal": 8.7}, "4 THz": {"by_the_defects": 440, "by_their_mass_alone": 790, "by_their_bonds_alone": 9.2, "in_the_pure_crystal": 7.2}, "6 THz": {"by_the_defects": 110, "by_their_mass_alone": 110, "by_their_bonds_alone": 190, "in_the_pure_crystal": 25}, "8 THz": {"by_the_defects": 190, "by_their_mass_alone": 66, "by_their_bonds_alone": 180, "in_the_pure_crystal": 32}, "12 THz": {"by_the_defects": 160, "by_their_mass_alone": 94, "by_their_bonds_alone": 140, "in_the_pure_crystal": 100}}}, "lowest_resonance": {"frequency_THz": 3.5}, "the_guest's_neighbours": [{"to": "3 Si", "distance_Å": 2.28, "stretching_constant_eV_per_Å2": 18.5}, {"to": "3 C", "distance_Å": 2.33, "stretching_constant_eV_per_Å2": 5.5}, {"to": "1 Si", "distance_Å": 2.69, "stretching_constant_eV_per_Å2": 3.9}], "C's_neighbours_in_the_pure_crystal": [{"to": "4 Si", "distance_Å": 1.89, "stretching_constant_eV_per_Å2": 10.1}], "principal_stiffnesses_against_moving_that_atom_alone_eV_per_Å2": {"W": [15.9, 35.3, 35.3], "C in the pure crystal": [24.3, 24.3, 24.3]}}}, "agreement": "At 300 K, 1e20 of these defects per cm³ lower the mean conductivity by 77% in r²SCAN, 78% in HSE06 and 77% in PBEsol. So the methods agree closely on the added resistivity, whose largest value is 1.08 times the smallest. Beside that of the C that it replaces, the guest's mean stiffness is 21% higher in r²SCAN, 19% higher in HSE06 and 19% higher in PBEsol. In every method the change of mass alone scatters more than that of the bonds. The lowest resonance is at 3.6 THz in r²SCAN, 3.6 THz in HSE06 and 3.5 THz in PBEsol.", "structure": {"host": {"cell_in_Å": {"r²SCAN": {"a": 4.354}, "HSE06": {"a": 4.344}, "PBEsol": {"a": 4.358}}, "sites_in_r²SCAN": [["Si", "4a", 0.0, 0.0, 0.0], ["C", "4c", 0.25, 0.25, 0.25]], "starting_structure": "a measured one from the Crystallography Open Database"}, "the_guest's_place_in_r²SCAN_as_fractions_of_the_cell": [0.373, 0.373, 0.375], "nearby_atoms_in_r²SCAN_in_Å_from_the_guest_with_x_along_a_and_y_in_the_plane_of_a_and_b": [["W", 0.0, 0.0, 0.0], ["Si", 0.73, 0.73, -2.02], ["Si", 0.74, -2.02, 0.73], ["Si", -2.02, 0.74, 0.73], ["C", 1.63, 1.63, -0.54], ["C", 1.63, -0.53, 1.62], ["C", -0.53, 1.63, 1.62], ["Si", -1.54, -1.54, -1.55], ["Si", 2.79, 0.55, 0.54], ["Si", 0.55, 0.55, 2.78], ["Si", 0.55, 2.79, 0.54], ["C", -0.56, -2.81, 1.72], ["C", -2.81, -0.56, 1.72], ["C", -0.56, 1.73, -2.82], ["C", 1.73, -2.81, -0.57], ["C", 1.73, -0.56, -2.82], ["C", -2.81, 1.73, -0.57]]}, "notes": {"on all the methods": ["These values are for this defect alone, spread at random, with no clusters or precipitates. The higher concentrations may be far more than the crystal can dissolve.", "A charged defect comes with free carriers or with other defects that balance its charge, and their own scattering is left out, as is any heat that carriers conduct. For a shallow dopant, the free carriers can scatter more than the dopant does.", "The charge's pull on the ions is included only within the supercell. In 16 tests in r²SCAN, carrying it on to 11 Å by Coulomb's law typically raised the added resistivity by about 10% (from −4 to +21%), so it's probably a little low here, unless other charges screen that pull. The rates at the lowest frequencies typically rose by half, and at most nearly threefold, while some others fell. In 56 more tests it moved the lowest resonance by over 10% in about a tenth, and at most by a factor of two.", "In r²SCAN the guest has moved 0.9 Å off the site of the C that it replaces, so it isn't a plain substitution.", "Spin–orbit coupling is left out.", "In r²SCAN, the added resistivity at 1e20 per cm³ changes by 9.1% without the finest mesh of wavevectors, by relaxation times, and by 0.42% if the second neighbours' own force constants come from the strain alone.", "In the small supercell, one k-point leaves a force of up to 0.19 eV/Å in r²SCAN on the structure that was relaxed with several. So the defect feels its periodic images strongly there, and the other methods' differences from r²SCAN are less sure.", "The pure crystal's own force constants and scattering rates were calculated once beforehand, in 93 core-hours, which the runs below leave out.", "VASP prints its BRMIX warning once in a charged cell's first, rough run, since that starts from neutral atoms' density. That one is harmless."]}, "run_times": ["r²SCAN relaxation in VASP, 2 runs (64 to 216 atoms): 189 to 1,099 s each on 32 vCPUs (AMD EPYC).", "r²SCAN relaxation in VASP (64 atoms): 52 s on 16 vCPUs (Intel Xeon).", "r²SCAN force constants in VASP (64 atoms): 746 s on 16 vCPUs (Intel Xeon).", "the change in the force constants, and the supercell's stability, 4 runs: 2 to 3 s each on 4 vCPUs (AMD EPYC, Intel Xeon).", "r²SCAN force constants in VASP, 5 runs (216 atoms): 653 to 1,492 s each on 32 vCPUs (AMD EPYC, Intel Xeon).", "the T-matrix, and the Boltzmann equation in phono3py, 3 runs: 284 to 579 s each on 16 vCPUs (Intel Xeon).", "the scattering's phase shifts, for any resonances, 3 runs: 59 to 79 s each on 16 vCPUs (AMD EPYC).", "HSE06 relaxation in VASP (64 atoms): 198 s on 16 vCPUs (AMD EPYC).", "HSE06 force constants in VASP (64 atoms): 1,488 s on 16 vCPUs (AMD EPYC).", "PBEsol relaxation in VASP (64 atoms): 50 s on 16 vCPUs (AMD EPYC).", "PBEsol force constants in VASP (64 atoms): 311 s on 16 vCPUs (AMD EPYC)."]}